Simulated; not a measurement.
{"formula": "Be2TeSe", "space_group": "I-42d", "property": "point defect", "of": {"defect": "interstitial Se"}, "method": {"name": "r²SCAN supercell at one k-point, searched from several starting structures in PBEsol, corrected for its size, and set against HSE06's band edges", "program": "VASP 6.6.1, with our DFT code for the band edges and the permittivity, and pydefect 0.10.1 for the correction"}, "notes": ["The remaining notes are on the crystal's structure and ground state.", "The gap in r²SCAN is typically 20 to 30% too narrow, by our tests.", "With spin–orbit coupling a gap in r²SCAN is usually too narrow, so it needn't be nearer the real one than the gap without."], "caution": "Some of these results are doubtful; see the notes after them.", "values": {"host_band_gap_eV": 2.95, "stable_charges": [2, 0, -2], "transition_levels": [{"charges": "+2/0", "above_valence_band_eV": 0.21, "below_conduction_band_eV": 2.75}, {"charges": "0/-2", "above_valence_band_eV": 2.82, "below_conduction_band_eV": 0.13}], "formation_energy_with_fermi_level_at_valence_band_top_eV": {"+2": 3.42, "+1": 3.87, "0": 3.84, "-1": 6.77, "-2": 9.48}, "formation_energy_with_fermi_level_in_mid_gap_eV": 3.84, "growth_for_these_energies": {"favours_the_defect": "most", "chemical_potentials_from_elements_at_0_K_eV": {"Se": -0.95}, "in_equilibrium_with": ["the phases into which the crystal would decompose, in its place", "elemental Te", "solid BeSe from the Materials Project", "solid BeTe from the Materials Project"]}, "opposite_growth": {"chemical_potentials_from_elements_at_0_K_eV": {"Se": -1.88}, "in_equilibrium_with": ["the phases into which the crystal would decompose, in its place", "elemental Be", "solid BeSe from the Materials Project"], "adds_to_formation_energy_eV": 0.93}, "capture_of_a_carrier": {"charge_before": 2, "captures": "electron", "zero_phonon_line_eV": 2.5, "relaxation_energy_eV": 0.78, "mean_phonon_energy_meV": null, "huang_rhys_factor": null, "classical_barrier_to_nonradiative_capture_eV": null, "emission_peak_if_radiative_eV": 1.72, "emission_width_at_300_K_eV": 0.49}}, "structure": {"cell": {"a": 5.412, "c": 10.811}, "sites": [["Be", "8d", 0.2779, 0.25, 0.125], ["Te", "4a", 0, 0, 0], ["Se", "4b", 0, 0, 0.5]], "relaxed_in": "r²SCAN", "starting_structure": "a calculated one from the Alexandria database"}, "ground_state": {"method": "r²SCAN", "program": "our DFT code", "energy_above_hull_meV_per_atom": 28, "magnetic_order": "none"}, "notes_on_the_results": {"notes": ["Charges from +2 to −2 were calculated, in a supercell of 48 atoms whose images lie 10.1 Å apart. There, at one mean-value k-point, away from Γ, VASP relaxed 17 defect structures with PBEsol, and then, with r²SCAN, the best at each charge that the defect held. A relaxation stops, often at its first step in the second functional, once it is predicted to gain under 4 meV more in the first or 8 meV in the second, and that gain is counted. One that runs out of steps may have up to 50 meV left. The size correction (after Kumagai and Oba) uses a static permittivity of 8.0.", "Aligned by the mean electrostatic potential, HSE06's valence-band top lies 0.31 eV below r²SCAN's, and its conduction-band bottom 0.03 eV above r²SCAN's, whose gap is 2.62 eV with the supercell's settings. These values leave out spin–orbit coupling, which narrows the ground state's gap by 0.19 eV. Unless it is said below, a deep level stays put while those edges move, so its depth changes by that edge's shift.", "The level (+2/0) takes more than one electron at once (negative U), and there the charge +1 lies 0.24 eV higher. The level (0/−2) takes more than one electron at once (negative U), and there the charge −1 lies 0.12 eV higher.", "At a charge of −2, it has 3 Be at 2.09 to 2.16 Å, and 2 Se atoms have moved 0.6 to 0.8 Å away from it. At a charge of 0, it has 2 Be at 2.12 to 2.17 Å and 1 Se at 2.26 Å, and one Se atom has moved 1.2 Å away from it. At a charge of +2, it has 1 Be at 2.09 Å, and one Be atom has moved 0.9 Å away from it.", "These energies put the crystal 28 meV per atom above its competing phases of other formulas, which is within the functional's error, so it is taken as level with them, which narrows the chemical potentials' range or fixes them. From its element at 0 K, whatever else that would form, it costs 0.95 eV less.", "At a charge of +2 the defect can capture an electron from the conduction-band bottom, which frees 2.50 eV. The atoms then rearrange, by 62.2 amu^½ Å in mass-weighted distance, and give 0.78 eV to phonons, so the emission peaks at 1.72 eV. Of that relaxation, 0.10 eV is the correction for the cell's size, mostly for the ions' polarisation beyond it. The motion and its forces are only those within the cell. An atom moves by 1.5 Å or more, so that distance is too long if a like site lies nearer. By the forces that set off that motion, the phonons' mean energy is 22 meV, and so the Huang–Rhys factor is 36. That makes the band 0.31 eV wide at half its height in the cold, and 0.49 eV at 300 K. The two states' parabolas cross 0.94 eV up, which is the classical barrier to capture without light. Any error in HSE06's gap passes into these energies. This capture is at the level (+2/+1), 0.45 eV above the valence-band top and 2.50 eV below the conduction-band bottom. That isn't among the levels above, since the state at a charge of +1 misses being stable by 0.24 eV where it comes nearest. In that state, with one unpaired electron and 52% of the atoms' spin on two Se and one Te, it has 2 Be at 2.14 to 2.18 Å and 1 Se at 2.26 Å, and one Se atom has moved 1.2 Å away from it. One pair of parabolas doesn't describe so long a move, so the phonons' energy, the Huang–Rhys factor and the barrier can't be trusted. In our tests in GaN, this method's emission peaks were 0.15 to 0.9 eV too low.", "That near the valence-band top, and at so high a charge, (+2/0) may not lie in the gap at all, given the error of the correction for the cell's size. That near the conduction-band bottom, and at so high a charge, (0/−2) may not lie in the gap at all, given the error of the correction for the cell's size.", "The level (+2/0) lies inside r²SCAN's own valence band, and would leave the gap if it moved with that edge to HSE06's. Each charge's spin was chosen at a k-point that splits degenerate levels, and in PBEsol unless another came close there, so a higher one may be the true one. Only its likeliest places were calculated, so a lower one may have been missed. Only the nearest neighbours are listed, so longer bonds may be left out. HSE06 often makes so wide a gap too narrow, by a few tenths of an eV or, in the widest, by over 2 eV, so levels may lie further from one edge or both than is given, and one just inside the true gap may be missed. The edges' error also passes into the formation energies of charged states, and of those with a shallow or localised carrier."], "on_the_method": {"known_error": "This sort of defect wasn't checked systematically, but donors' levels deeper than 0.1 eV were 0.4 eV from measured ones on average, and anion vacancies' 0.6 eV; formation energies were 0.5 eV off for Schottky and Frenkel pairs, nearly all in halides, and a like calculation of neutral oxygen vacancies was 0.8 eV off."}}, "run_times": {"this_property": ["Our DFT code, r²SCAN single point (8 atoms, 75 k-points): 6 s on 4 vCPUs (Intel Xeon Platinum 8375C).", "Our DFT code, HSE06 single point with band energies (8 atoms, 75 k-points, bands at 1 k-point): 41 s on 16 vCPUs (AMD EPYC).", "Our DFT code, r²SCAN single point with band energies (8 atoms, 147 k-points, bands at 4 k-points): 9 s on 4 vCPUs (AMD EPYC).", "Our DFT code, r²SCAN DFPT Γ-point phonons, permittivity and Born charges with their ground state (8 atoms, 5×5×5 k-mesh, further k-points of its own for the field's response): 16 s on 16 vCPUs (AMD EPYC).", "pydefect, finite-size charge corrections, 25 runs: 2 to 6 s each on 4 vCPUs (AMD EPYC), summing to 70 s.", "Its runs, timed or not, include those on the perfect crystal, and any on an element, but not those behind its hull of competing phases."]}}